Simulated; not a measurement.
{"formula": "MgZn4S5", "space_group": "P3m1", "property": "self-trapping of a carrier as a small polaron", "of": {"carrier": "electron"}, "method": {"name": "r²SCAN supercell at one k-point, searched from several distortions in PBEsol, with the carrier's self-interaction avoided by taking its energy from an orbital of the distorted, neutral cell and its forces from a run with a twentieth of it", "program": "VASP 6.6.1, with our DFT code for the permittivities", "known_error": "In 34 cases in oxides and halides, of which only three were free holes, it agreed with measurement on whether a carrier traps itself."}, "notes": ["A starting distortion around a single atom was calculated for Zn, and for no other element. A lower state may have been missed, since the starting structures covered three of the eight sites of Zn.", "Only a few of the crystal's bonds and sites were distorted, so a trap elsewhere isn't ruled out.", "The remaining notes are on the crystal's structure and ground state.", "The gap in r²SCAN is typically 20 to 30% too narrow, by our tests."], "structure": {"cell": {"a": 3.844, "c": 31.549}, "sites": [["Mg", "1a", 0, 0, 0], ["Mg", "1a", 0, 0, 0.2048], ["Zn", "1a", 0, 0, 0.4055], ["Zn", "1a", 0, 0, 0.6023], ["Zn", "1a", 0, 0, 0.7991], ["Zn", "1b", "1/3", "2/3", 0.1022], ["Zn", "1b", "1/3", "2/3", 0.3071], ["Zn", "1b", "1/3", "2/3", 0.5039], ["Zn", "1b", "1/3", "2/3", 0.7007], ["Zn", "1b", "1/3", "2/3", 0.8974], ["S", "1a", 0, 0, 0.1269], ["S", "1a", 0, 0, 0.3313], ["S", "1a", 0, 0, 0.5281], ["S", "1a", 0, 0, 0.725], ["S", "1a", 0, 0, 0.9221], ["S", "1b", "1/3", "2/3", 0.0283], ["S", "1b", "1/3", "2/3", 0.2331], ["S", "1b", "1/3", "2/3", 0.4297], ["S", "1b", "1/3", "2/3", 0.6266], ["S", "1b", "1/3", "2/3", 0.8233]], "relaxed_in": "r²SCAN", "starting_structure": "a calculated one from the Alexandria database"}, "values": {"trapping_energy_eV": 0.0}, "ground_state": {"method": "r²SCAN", "program": "our DFT code", "energy_above_hull_meV_per_atom": 18, "magnetic_order": "none"}, "notes_on_the_results": {"notes": ["The supercell has 180 atoms, and its images lie 11.5 Å apart. In that cell, at one mean-value k-point, away from Γ, VASP relaxed four starting distortions with PBEsol, in which none bound the electron, and then the likeliest of them with r²SCAN. In r²SCAN, at that k-point, the undistorted cell's lowest empty orbital is 56% on S and 42% on Zn, counting only what lies within spheres about the atoms, which would miss much of it if it is s-like.", "No self-trapped electron was found. From the likeliest starting structure it spread too far to count as localised in both functionals, even when the forces that it exerts on the atoms were artificially increased. So the trapping energy is given as 0. A large polaron, wider than the cell, isn't ruled out."]}, "run_times": {"this_property": ["Our DFT code, r²SCAN single point (20 atoms, 36 k-points): 17 s on 4 vCPUs (AMD EPYC).", "Our DFT code, r²SCAN DFPT Γ-point phonons, permittivity and Born charges with their ground state (20 atoms, 49 k-points, further k-points of its own for the field's response): 2.1 min on 16 vCPUs (AMD EPYC).", "pydefect, finite-size charge corrections, 2 runs: 8 to 9 s each on 4 vCPUs (AMD EPYC)."]}}